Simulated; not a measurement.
{"material": "amorphous Hf₂Nb₂O₉ on 4H-SiC", "family": "amorphous insulators on GaN and silicon carbide", "design": {"channel": "4H-SiC", "host": "Hf", "guest": "Nb", "share": 0.5, "nitrogen": 0}, "what": "one periodic stack of amorphous Hf₂Nb₂O₉ and 4H-SiC(0001), with two interfaces", "formula": "Hf14Nb14C120H24O75Si120", "method": "Quenched from the melt with the learned potential PET-MAD, and partly relaxed in r²SCAN with the channel's inner planes held. The barriers use this stack's line-up, HSE06 edges for the channel, and dielectric-dependent PBE0 edges for the vibrating glass. The channel is two mirrored halves, whose backs are capped with hydrogen and face each other across a gap.", "check_against_measurements": {"summary": "Barriers for holes were compared with 18 photoemission values from three groups, mostly of simple oxides on GaN. A change of insulator within one group's values was 0.63 eV off, against 1.03 eV for predicting no change, but among the metal oxides alone it was hardly better than predicting no change. Barriers for electrons failed the same check (1.6 eV off, no better than no change), and oxynitrides, the interface's own dipole and the other properties are unchecked.", "properties": {"barrier for holes": {"bar": "missed, with an error in a change of 0.63 eV, where 0.5 was allowed and predicting no change gives 1.03", "least_change_taken_as_resolved": "0.65 eV"}}, "failed": {"barrier for electrons": "an error in a change of 1.63 eV, against a bar of 0.50 and 1.60 for predicting no change"}}, "known_limit": "Against 12 measured cases on GaN and SiC, ten of this method's conduction edges were within about 0.8 eV, as often high as low. MgO's was about 3 eV too low, and that of an oxide of Al and Ti 1.5 eV too high. So a change in the barrier for electrons between insulators was no better than predicting none.", "caveats": ["By our own rule, a cell is partly crystallised if its cations' strongest Bragg peak is over half a perfect crystal's. Glassy ones have 0.15 to 0.4 of it, and some lie between.", "The hybrid's gaps of these glasses can miss those of real films by about 2 eV either way. Silica's is 9.9 eV against a measured 8.9 (Afanas'ev and Stesmans, 2000), and MgO's barriers on GaN are 2.3 eV for holes and 0.1 for electrons, against a measured 1.2 and 2.8 (Supardan and colleagues, 2019)."], "against_photoemission": "This very pair wasn't compared. In the check's Al₂Hf₂O₇ on 4H-SiC, the insulator's conduction edge over the channel's valence edge is 0.24 eV below one group's measured value, and the barrier for holes is 1.01 eV above one group's measured value. In the check's HfO₂ on 4H-SiC, the insulator's conduction edge over the channel's valence edge is 0.23 eV above one group's measured value, and the barrier for holes is 0.57 eV above one group's measured value. This design may miss by another amount.", "quench_ps": 13.8, "partly_crystallised": false, "strongest_bragg_peak_of_the_cations": 0.274, "barriers_ev": {"electrons": 0.373, "holes": 1.975}, "r2scan_gap_at_one_k_point_ev": 1.873, "largest_force_left_ev_angstrom": 0.061, "structure_from_learned_potential": {"lattice_angstrom": [[9.228, 5.328, 0.0], [-9.228, 5.328, 0.0], [0.0, 0.0, 47.833]], "sites_fractional": [["Si", 0.9982, 0.5043, 0.5739], ["Si", 0.1664, 0.8376, 0.5726], ["Si", 0.9982, 0.0037, 0.5735], ["Si", 0.1705, 0.3342, 0.5733], ["Si", 0.3295, 0.6647, 0.5735], ["Si", 0.3338, 0.1652, 0.5713], ["Si", 0.4977, 0.4975, 0.574], ["Si", 0.6653, 0.8356, 0.5718], ["Si", 0.5018, 0.002, 0.5715], ["Si", 0.6716, 0.337, 0.5744], ["Si", 0.8297, 0.6753, 0.5758], ["Si", 0.8381, 0.17, 0.573], ["C", 0.1649, 0.6692, 0.5603], ["C", 0.3341, 0.0001, 0.5588], ["C", 0.1668, 0.1669, 0.5595], ["C", 0.3339, 0.5008, 0.56], ["C", 0.4969, 0.8329, 0.56], ["C", 0.5025, 0.3331, 0.5602], ["C", 0.6634, 0.6664, 0.5603], ["C", 0.8331, 0.0023, 0.5591], ["C", 0.6697, 0.1695, 0.5604], ["C", 0.8331, 0.5068, 0.5613], ["C", 0.9985, 0.8362, 0.561], ["C", 0.0038, 0.3389, 0.5604], ["Si", 0.166, 0.6667, 0.5206], ["Si", 0.3333, 0.9998, 0.5197], ["Si", 0.1663, 0.1666, 0.5202], ["Si", 0.3334, 0.5, 0.5205], ["Si", 0.4991, 0.8328, 0.5203], ["Si", 0.5009, 0.3336, 0.5206], ["Si", 0.6662, 0.6661, 0.5207], ["Si", 0.8336, 0.0005, 0.5202], ["Si", 0.6674, 0.1675, 0.5205], ["Si", 0.8331, 0.5017, 0.5211], ["Si", 0.9992, 0.8334, 0.5209], ["Si", 0.001, 0.3346, 0.5207], ["C", 0.1667, 0.5, 0.5072], ["C", 0.3333, 0.8333, 0.5072], ["C", 0.1667, 1.0, 0.5072], ["C", 0.3333, 0.3333, 0.5072], ["C", 0.5, 0.6667, 0.5072], ["C", 0.5, 0.1667, 0.5072], ["C", 0.6667, 0.5, 0.5072], ["C", 0.8333, 0.8333, 0.5072], ["C", 0.6667, 1.0, 0.5072], ["C", 0.8333, 0.3333, 0.5072], ["C", 0.0, 0.6667, 0.5072], ["C", 0.0, 0.1667, 0.5072], ["Si", 0.1667, 0.5, 0.4676], ["Si", 0.3333, 0.8333, 0.4676], ["Si", 0.1667, 1.0, 0.4676], ["Si", 0.3333, 0.3333, 0.4676], ["Si", 0.5, 0.6667, 0.4676], ["Si", 0.5, 0.1667, 0.4676], ["Si", 0.6667, 0.5, 0.4676], ["Si", 0.8333, 0.8333, 0.4676], ["Si", 0.6667, 1.0, 0.4676], ["Si", 0.8333, 0.3333, 0.4676], ["Si", 0.0, 0.6667, 0.4676], ["Si", 0.0, 0.1667, 0.4676], ["C", 0.1667, 0.6667, 0.4544], ["C", 0.3333, 0.0, 0.4544], ["C", 0.1667, 0.1667, 0.4544], ["C", 0.3333, 0.5, 0.4544], ["C", 0.5, 0.8333, 0.4544], ["C", 0.5, 0.3333, 0.4544], ["C", 0.6667, 0.6667, 0.4544], ["C", 0.8333, 0.0, 0.4544], ["C", 0.6667, 0.1667, 0.4544], ["C", 0.8333, 0.5, 0.4544], ["C", 0.0, 0.8333, 0.4544], ["C", 0.0, 0.3333, 0.4544], ["Si", 0.1667, 0.6667, 0.415], ["Si", 0.3333, 0.0, 0.415], ["Si", 0.1667, 0.1667, 0.415], ["Si", 0.3333, 0.5, 0.415], ["Si", 0.5, 0.8333, 0.415], ["Si", 0.5, 0.3333, 0.415], ["Si", 0.6667, 0.6667, 0.415], ["Si", 0.8333, 0.0, 0.415], ["Si", 0.6667, 0.1667, 0.415], ["Si", 0.8333, 0.5, 0.415], ["Si", 0.0, 0.8333, 0.415], ["Si", 0.0, 0.3333, 0.415], ["C", 1.0, 0.5, 0.402], ["C", 0.1667, 0.8333, 0.402], ["C", 0.0, 0.0, 0.402], ["C", 0.1667, 0.3333, 0.402], ["C", 0.3333, 0.6667, 0.402], ["C", 0.3333, 0.1667, 0.402], ["C", 0.5, 0.5, 0.402], ["C", 0.6667, 0.8333, 0.402], ["C", 0.5, 1.0, 0.402], ["C", 0.6667, 0.3333, 0.402], ["C", 0.8333, 0.6667, 0.402], ["C", 0.8333, 0.1667, 0.402], ["Si", 1.0, 0.5, 0.3624], ["Si", 0.1667, 0.8333, 0.3624], ["Si", 0.0, 0.0, 0.3624], ["Si", 0.1667, 0.3333, 0.3624], ["Si", 0.3333, 0.6667, 0.3624], ["Si", 0.3333, 0.1667, 0.3624], ["Si", 0.5, 0.5, 0.3624], ["Si", 0.6667, 0.8333, 0.3624], ["Si", 0.5, 1.0, 0.3624], ["Si", 0.6667, 0.3333, 0.3624], ["Si", 0.8333, 0.6667, 0.3624], ["Si", 0.8333, 0.1667, 0.3624], ["C", 0.1667, 0.6667, 0.3492], ["C", 0.3333, 0.0, 0.3492], ["C", 0.1667, 0.1667, 0.3492], ["C", 0.3333, 0.5, 0.3492], ["C", 0.5, 0.8333, 0.3492], ["C", 0.5, 0.3333, 0.3492], ["C", 0.6667, 0.6667, 0.3492], ["C", 0.8333, 0.0, 0.3492], ["C", 0.6667, 0.1667, 0.3492], ["C", 0.8333, 0.5, 0.3492], ["C", 0.0, 0.8333, 0.3492], ["C", 0.0, 0.3333, 0.3492], ["H", 0.1667, 0.6667, 0.3268], ["H", 0.3333, 0.0, 0.3268], ["H", 0.1667, 0.1667, 0.3268], ["H", 0.3333, 0.5, 0.3268], ["H", 0.5, 0.8333, 0.3268], ["H", 0.5, 0.3333, 0.3268], ["H", 0.6667, 0.6667, 0.3268], ["H", 0.8333, 0.0, 0.3268], ["H", 0.6667, 0.1667, 0.3268], ["H", 0.8333, 0.5, 0.3268], ["H", 0.0, 0.8333, 0.3268], ["H", 0.0, 0.3333, 0.3268], ["Si", 0.9964, 0.4999, 0.9986], ["Si", 0.1671, 0.8364, 0.0003], ["Si", 0.9995, 0.0029, 0.9984], ["Si", 0.1641, 0.337, 0.0007], ["Si", 0.3357, 0.6728, 0.9998], ["Si", 0.3368, 0.1727, 0.0004], ["Si", 0.4992, 0.5048, 0.0007], ["Si", 0.6685, 0.8376, 0.9998], ["Si", 0.5011, 0.005, 0.0003], ["Si", 0.6662, 0.3368, 0.0005], ["Si", 0.8326, 0.6686, 0.0009], ["Si", 0.8337, 0.1724, 0.0002], ["C", 0.1655, 0.6677, 0.0121], ["C", 0.3333, 0.0034, 0.0129], ["C", 0.1666, 0.169, 0.0124], ["C", 0.3326, 0.5044, 0.0132], ["C", 0.5017, 0.8382, 0.0131], ["C", 0.5005, 0.3386, 0.0137], ["C", 0.6664, 0.6699, 0.0132], ["C", 0.8346, 0.0038, 0.0124], ["C", 0.6657, 0.1694, 0.0134], ["C", 0.8337, 0.5019, 0.0133], ["C", 0.0009, 0.8374, 0.0127], ["C", 0.9998, 0.338, 0.0134], ["Si", 0.1661, 0.6663, 0.0522], ["Si", 0.3332, 0.0005, 0.0526], ["Si", 0.1663, 0.1666, 0.0523], ["Si", 0.3331, 0.5009, 0.0527], ["Si", 0.5005, 0.8343, 0.0526], ["Si", 0.5001, 0.3344, 0.0529], ["Si", 0.6664, 0.667, 0.0527], ["Si", 0.8337, 0.0006, 0.0522], ["Si", 0.6664, 0.1669, 0.0527], ["Si", 0.8337, 0.5001, 0.0526], ["Si", 0.0004, 0.8345, 0.0524], ["Si", 0.9999, 0.3346, 0.0527], ["C", 0.1667, 0.5, 0.0657], ["C", 0.3333, 0.8333, 0.0657], ["C", 0.1667, 1.0, 0.0657], ["C", 0.3333, 0.3333, 0.0657], ["C", 0.5, 0.6667, 0.0657], ["C", 0.5, 0.1667, 0.0657], ["C", 0.6667, 0.5, 0.0657], ["C", 0.8333, 0.8333, 0.0657], ["C", 0.6667, 1.0, 0.0657], ["C", 0.8333, 0.3333, 0.0657], ["C", 0.0, 0.6667, 0.0657], ["C", 0.0, 0.1667, 0.0657], ["Si", 0.1667, 0.5, 0.1053], ["Si", 0.3333, 0.8333, 0.1053], ["Si", 0.1667, 1.0, 0.1053], ["Si", 0.3333, 0.3333, 0.1053], ["Si", 0.5, 0.6667, 0.1053], ["Si", 0.5, 0.1667, 0.1053], ["Si", 0.6667, 0.5, 0.1053], ["Si", 0.8333, 0.8333, 0.1053], ["Si", 0.6667, 1.0, 0.1053], ["Si", 0.8333, 0.3333, 0.1053], ["Si", 0.0, 0.6667, 0.1053], ["Si", 0.0, 0.1667, 0.1053], ["C", 0.1667, 0.6667, 0.1185], ["C", 0.3333, 0.0, 0.1185], ["C", 0.1667, 0.1667, 0.1185], ["C", 0.3333, 0.5, 0.1185], ["C", 0.5, 0.8333, 0.1185], ["C", 0.5, 0.3333, 0.1185], ["C", 0.6667, 0.6667, 0.1185], ["C", 0.8333, 0.0, 0.1185], ["C", 0.6667, 0.1667, 0.1185], ["C", 0.8333, 0.5, 0.1185], ["C", 0.0, 0.8333, 0.1185], ["C", 0.0, 0.3333, 0.1185], ["Si", 0.1667, 0.6667, 0.1579], ["Si", 0.3333, 0.0, 0.1579], ["Si", 0.1667, 0.1667, 0.1579], ["Si", 0.3333, 0.5, 0.1579], ["Si", 0.5, 0.8333, 0.1579], ["Si", 0.5, 0.3333, 0.1579], ["Si", 0.6667, 0.6667, 0.1579], ["Si", 0.8333, 0.0, 0.1579], ["Si", 0.6667, 0.1667, 0.1579], ["Si", 0.8333, 0.5, 0.1579], ["Si", 0.0, 0.8333, 0.1579], ["Si", 0.0, 0.3333, 0.1579], ["C", 1.0, 0.5, 0.171], ["C", 0.1667, 0.8333, 0.171], ["C", 0.0, 0.0, 0.171], ["C", 0.1667, 0.3333, 0.171], ["C", 0.3333, 0.6667, 0.171], ["C", 0.3333, 0.1667, 0.171], ["C", 0.5, 0.5, 0.171], ["C", 0.6667, 0.8333, 0.171], ["C", 0.5, 1.0, 0.171], ["C", 0.6667, 0.3333, 0.171], ["C", 0.8333, 0.6667, 0.171], ["C", 0.8333, 0.1667, 0.171], ["Si", 1.0, 0.5, 0.2106], ["Si", 0.1667, 0.8333, 0.2106], ["Si", 0.0, 0.0, 0.2106], ["Si", 0.1667, 0.3333, 0.2106], ["Si", 0.3333, 0.6667, 0.2106], ["Si", 0.3333, 0.1667, 0.2106], ["Si", 0.5, 0.5, 0.2106], ["Si", 0.6667, 0.8333, 0.2106], ["Si", 0.5, 1.0, 0.2106], ["Si", 0.6667, 0.3333, 0.2106], ["Si", 0.8333, 0.6667, 0.2106], ["Si", 0.8333, 0.1667, 0.2106], ["C", 0.1667, 0.6667, 0.2237], ["C", 0.3333, 0.0, 0.2237], ["C", 0.1667, 0.1667, 0.2237], ["C", 0.3333, 0.5, 0.2237], ["C", 0.5, 0.8333, 0.2237], ["C", 0.5, 0.3333, 0.2237], ["C", 0.6667, 0.6667, 0.2237], ["C", 0.8333, 0.0, 0.2237], ["C", 0.6667, 0.1667, 0.2237], ["C", 0.8333, 0.5, 0.2237], ["C", 0.0, 0.8333, 0.2237], ["C", 0.0, 0.3333, 0.2237], ["H", 0.1667, 0.6667, 0.2461], ["H", 0.3333, 0.0, 0.2461], ["H", 0.1667, 0.1667, 0.2461], ["H", 0.3333, 0.5, 0.2461], ["H", 0.5, 0.8333, 0.2461], ["H", 0.5, 0.3333, 0.2461], ["H", 0.6667, 0.6667, 0.2461], ["H", 0.8333, 0.0, 0.2461], ["H", 0.6667, 0.1667, 0.2461], ["H", 0.8333, 0.5, 0.2461], ["H", 0.0, 0.8333, 0.2461], ["H", 0.0, 0.3333, 0.2461], ["O", 0.5118, 0.9863, 0.6933], ["O", 0.938, 0.7325, 0.8543], ["Nb", 0.3407, 0.8609, 0.9383], ["O", 0.9559, 0.5691, 0.7317], ["Hf", 0.2379, 0.6014, 0.8933], ["O", 0.9365, 0.8143, 0.9162], ["O", 0.4752, 0.9552, 0.7577], ["O", 0.1638, 0.1991, 0.6534], ["O", 0.4818, 0.4718, 0.6075], ["O", 0.659, 0.3334, 0.9669], ["O", 0.9868, 0.5292, 0.8181], ["O", 0.7645, 0.2761, 0.7133], ["O", 0.3101, 0.8207, 0.6514], ["O", 0.4551, 0.4445, 0.666], ["O", 0.5261, 0.6867, 0.7073], ["Nb", 0.9993, 0.1718, 0.6346], ["Hf", 0.3566, 0.3101, 0.6344], ["O", 0.164, 0.3378, 0.9666], ["O", 0.1993, 0.7006, 0.8602], ["Nb", 0.0209, 0.3815, 0.8056], ["O", 0.9925, 0.5099, 0.6086], ["Nb", 0.4558, 0.4694, 0.8824], ["Nb", 0.8212, 0.3736, 0.6406], ["O", 0.4322, 0.7803, 0.9153], ["O", 0.4159, 0.1471, 0.6548], ["O", 0.2064, 0.9488, 0.7486], ["O", 0.8529, 0.5395, 0.9101], ["O", 0.3079, 0.648, 0.6072], ["O", 0.7048, 0.4061, 0.6646], ["Hf", 0.1026, 0.5746, 0.7031], ["O", 0.1695, 0.8295, 0.9652], ["O", 0.1916, 0.4666, 0.7888], ["Nb", 0.479, 0.3471, 0.7463], ["Hf", 0.5391, 0.2152, 0.935], ["Hf", 0.2012, 0.0551, 0.7825], ["O", 0.2968, 0.2917, 0.8679], ["O", 0.379, 0.0199, 0.9185], ["O", 0.1122, 0.1749, 0.7719], ["O", 0.9846, 0.4991, 0.9633], ["O", 0.4781, 0.3454, 0.9157], ["O", 0.3048, 0.2846, 0.726], ["O", 0.8638, 0.9985, 0.6539], ["O", 0.6148, 0.479, 0.7158], ["O", 0.708, 0.2379, 0.9158], ["O", 0.3538, 0.6939, 0.9654], ["Hf", 0.595, 0.2046, 0.6854], ["O", 0.6809, 0.3873, 0.7612], ["O", 0.9954, 0.0256, 0.8779], ["O", 0.6285, 0.658, 0.9067], ["Nb", 0.0796, 0.7189, 0.8343], ["O", 0.1605, 0.8603, 0.8082], ["Hf", 0.5234, 0.6836, 0.9392], ["Nb", 0.1102, 0.1665, 0.8531], ["O", 0.3344, 0.1515, 0.6059], ["O", 0.2775, 0.7642, 0.7125], ["O", 0.8394, 0.1916, 0.9671], ["O", 0.6934, 0.3416, 0.6086], ["O", 0.3978, 0.2046, 0.7768], ["O", 0.182, 0.8589, 0.6072], ["O", 0.2605, 0.5795, 0.6744], ["O", 0.4956, 0.0051, 0.6066], ["O", 0.3809, 0.5772, 0.8674], ["Nb", 0.8318, 0.3847, 0.7449], ["O", 0.6685, 0.8433, 0.6055], ["O", 0.8393, 0.6693, 0.9672], ["O", 0.1686, 0.7175, 0.9187], ["O", 0.0167, 0.3533, 0.6467], ["O", 0.8206, 0.7028, 0.6096], ["O", 0.1423, 0.081, 0.8243], ["Nb", 0.3736, 0.9638, 0.731], ["O", 0.0182, 0.2672, 0.8369], ["O", 0.0976, 0.4204, 0.7268], ["O", 0.9879, 0.0125, 0.6076], ["Hf", 0.2112, 0.3601, 0.7512], ["O", 0.4878, 0.0082, 0.9655], ["Nb", 0.348, 0.9832, 0.6299], ["Hf", 0.8979, 0.3007, 0.9312], ["O", 0.3552, 0.1914, 0.9659], ["O", 0.6243, 0.5103, 0.8641], ["Hf", 0.1633, 0.5796, 0.6384], ["Hf", 0.3096, 0.3268, 0.9423], ["O", 0.4851, 0.5089, 0.9659], ["O", 0.1815, 0.3195, 0.6076], ["O", 0.4714, 0.1722, 0.7204], ["Hf", 0.8005, 0.6549, 0.887], ["O", 0.0631, 0.4252, 0.9045], ["O", 0.001, 0.5615, 0.6653], ["O", 0.8596, 0.1821, 0.6067], ["O", 0.3455, 0.4996, 0.9179], ["Hf", 0.4442, 0.7796, 0.6819], ["Nb", 0.6009, 0.588, 0.687], ["Nb", 0.9897, 0.0173, 0.9232], ["O", 0.4261, 0.4688, 0.7634], ["Hf", 0.9775, 0.6666, 0.9404], ["O", 0.9963, 0.0005, 0.9638], ["Nb", 0.7641, 0.8141, 0.6367], ["O", 0.8922, 0.3021, 0.7762], ["O", 0.5806, 0.7562, 0.6553], ["O", 0.1789, 0.1548, 0.9198], ["O", 0.7307, 0.1909, 0.6556], ["O", 0.89, 0.113, 0.9196], ["O", 0.6628, 0.8273, 0.9656], ["O", 0.7789, 0.7024, 0.6676]]}, "structure_after_r2scan": {"lattice_angstrom": [[9.228, 5.328, 0.0], [-9.228, 5.328, 0.0], [0.0, 0.0, 47.833]], "sites_fractional": [["Si", 0.9964, 0.4975, 0.5734], ["Si", 0.1647, 0.8335, 0.5727], ["Si", 0.9993, 0.002, 0.5718], ["Si", 0.1687, 0.3366, 0.573], ["Si", 0.3288, 0.6628, 0.5727], ["Si", 0.3352, 0.1642, 0.5724], ["Si", 0.4973, 0.4963, 0.5733], ["Si", 0.6658, 0.8315, 0.5717], ["Si", 0.5, 0.9962, 0.5719], ["Si", 0.6704, 0.3312, 0.5747], ["Si", 0.8286, 0.6679, 0.5744], ["Si", 0.8356, 0.1644, 0.5726], ["C", 0.1627, 0.6656, 0.56], ["C", 0.3331, 0.9978, 0.5595], ["C", 0.1689, 0.1687, 0.56], ["C", 0.3335, 0.4996, 0.5594], ["C", 0.4977, 0.8299, 0.5597], ["C", 0.503, 0.3314, 0.5606], ["C", 0.6634, 0.6634, 0.5597], ["C", 0.8323, 0.9986, 0.5588], ["C", 0.6675, 0.1647, 0.5605], ["C", 0.8319, 0.5011, 0.5611], ["C", 0.9981, 0.833, 0.5606], ["C", 0.0008, 0.3337, 0.5599], ["Si", 0.1655, 0.6662, 0.5205], ["Si", 0.3333, 0.9996, 0.5201], ["Si", 0.1673, 0.1676, 0.5204], ["Si", 0.3334, 0.4999, 0.5203], ["Si", 0.4994, 0.8323, 0.5202], ["Si", 0.5011, 0.3331, 0.5208], ["Si", 0.6659, 0.6656, 0.5204], ["Si", 0.833, 0.9998, 0.5199], ["Si", 0.6668, 0.1664, 0.5206], ["Si", 0.8328, 0.5004, 0.521], ["Si", 0.9993, 0.8327, 0.5206], ["Si", 0.0005, 0.3336, 0.5204], ["C", 0.1667, 0.5, 0.5072], ["C", 0.3333, 0.8333, 0.5072], ["C", 0.1667, 1.0, 0.5072], ["C", 0.3333, 0.3333, 0.5072], ["C", 0.5, 0.6667, 0.5072], ["C", 0.5, 0.1667, 0.5072], ["C", 0.6667, 0.5, 0.5072], ["C", 0.8333, 0.8333, 0.5072], ["C", 0.6667, 1.0, 0.5072], ["C", 0.8333, 0.3333, 0.5072], ["C", 0.0, 0.6667, 0.5072], ["C", 0.0, 0.1667, 0.5072], ["Si", 0.1667, 0.5, 0.4676], ["Si", 0.3333, 0.8333, 0.4676], ["Si", 0.1667, 1.0, 0.4676], ["Si", 0.3333, 0.3333, 0.4676], ["Si", 0.5, 0.6667, 0.4676], ["Si", 0.5, 0.1667, 0.4676], ["Si", 0.6667, 0.5, 0.4676], ["Si", 0.8333, 0.8333, 0.4676], ["Si", 0.6667, 1.0, 0.4676], ["Si", 0.8333, 0.3333, 0.4676], ["Si", 0.0, 0.6667, 0.4676], ["Si", 0.0, 0.1667, 0.4676], ["C", 0.1667, 0.6667, 0.4544], ["C", 0.3333, 0.0, 0.4544], ["C", 0.1667, 0.1667, 0.4544], ["C", 0.3333, 0.5, 0.4544], ["C", 0.5, 0.8333, 0.4544], ["C", 0.5, 0.3333, 0.4544], ["C", 0.6667, 0.6667, 0.4544], ["C", 0.8333, 0.0, 0.4544], ["C", 0.6667, 0.1667, 0.4544], ["C", 0.8333, 0.5, 0.4544], ["C", 0.0, 0.8333, 0.4544], ["C", 0.0, 0.3333, 0.4544], ["Si", 0.1667, 0.6667, 0.415], ["Si", 0.3333, 0.0, 0.415], ["Si", 0.1667, 0.1667, 0.415], ["Si", 0.3333, 0.5, 0.415], ["Si", 0.5, 0.8333, 0.415], ["Si", 0.5, 0.3333, 0.415], ["Si", 0.6667, 0.6667, 0.415], ["Si", 0.8333, 0.0, 0.415], ["Si", 0.6667, 0.1667, 0.415], ["Si", 0.8333, 0.5, 0.415], ["Si", 0.0, 0.8333, 0.415], ["Si", 0.0, 0.3333, 0.415], ["C", 1.0, 0.5, 0.402], ["C", 0.1667, 0.8333, 0.402], ["C", 0.0, 0.0, 0.402], ["C", 0.1667, 0.3333, 0.402], ["C", 0.3333, 0.6667, 0.402], ["C", 0.3333, 0.1667, 0.402], ["C", 0.5, 0.5, 0.402], ["C", 0.6667, 0.8333, 0.402], ["C", 0.5, 1.0, 0.402], ["C", 0.6667, 0.3333, 0.402], ["C", 0.8333, 0.6667, 0.402], ["C", 0.8333, 0.1667, 0.402], ["Si", 1.0, 0.5, 0.3624], ["Si", 0.1667, 0.8333, 0.3624], ["Si", 0.0, 0.0, 0.3624], ["Si", 0.1667, 0.3333, 0.3624], ["Si", 0.3333, 0.6667, 0.3624], ["Si", 0.3333, 0.1667, 0.3624], ["Si", 0.5, 0.5, 0.3624], ["Si", 0.6667, 0.8333, 0.3624], ["Si", 0.5, 1.0, 0.3624], ["Si", 0.6667, 0.3333, 0.3624], ["Si", 0.8333, 0.6667, 0.3624], ["Si", 0.8333, 0.1667, 0.3624], ["C", 0.1667, 0.6667, 0.3492], ["C", 0.3333, 0.0, 0.3492], ["C", 0.1667, 0.1667, 0.3492], ["C", 0.3333, 0.5, 0.3492], ["C", 0.5, 0.8333, 0.3492], ["C", 0.5, 0.3333, 0.3492], ["C", 0.6667, 0.6667, 0.3492], ["C", 0.8333, 0.0, 0.3492], ["C", 0.6667, 0.1667, 0.3492], ["C", 0.8333, 0.5, 0.3492], ["C", 0.0, 0.8333, 0.3492], ["C", 0.0, 0.3333, 0.3492], ["H", 0.1667, 0.6667, 0.3268], ["H", 0.3333, 0.0, 0.3268], ["H", 0.1667, 0.1667, 0.3268], ["H", 0.3333, 0.5, 0.3268], ["H", 0.5, 0.8333, 0.3268], ["H", 0.5, 0.3333, 0.3268], ["H", 0.6667, 0.6667, 0.3268], ["H", 0.8333, 0.0, 0.3268], ["H", 0.6667, 0.1667, 0.3268], ["H", 0.8333, 0.5, 0.3268], ["H", 0.0, 0.8333, 0.3268], ["H", 0.0, 0.3333, 0.3268], ["Si", 0.9964, 0.496, 0.9989], ["Si", 0.167, 0.8328, 0.0001], ["Si", 0.9997, 0.9996, 0.9984], ["Si", 0.164, 0.3337, 0.0006], ["Si", 0.3362, 0.6696, 0.9998], ["Si", 0.3366, 0.1688, 0.0006], ["Si", 0.4993, 0.5011, 0.0009], ["Si", 0.6683, 0.8342, 0.9996], ["Si", 0.5011, 0.0017, 0.0003], ["Si", 0.6665, 0.3338, 0.0005], ["Si", 0.8329, 0.6653, 0.0007], ["Si", 0.8335, 0.1683, 0.0002], ["C", 0.1658, 0.6649, 0.0121], ["C", 0.3331, 1.0, 0.0129], ["C", 0.1668, 0.1661, 0.0124], ["C", 0.3325, 0.5014, 0.0131], ["C", 0.502, 0.8356, 0.013], ["C", 0.5007, 0.3354, 0.0137], ["C", 0.6668, 0.6671, 0.0131], ["C", 0.8345, 0.0006, 0.0123], ["C", 0.6661, 0.1666, 0.0133], ["C", 0.8336, 0.4991, 0.0133], ["C", 0.0011, 0.8345, 0.0126], ["C", 0.9995, 0.3341, 0.0134], ["Si", 0.1661, 0.6657, 0.0522], ["Si", 0.333, 0.9999, 0.0526], ["Si", 0.1663, 0.166, 0.0523], ["Si", 0.333, 0.5004, 0.0526], ["Si", 0.5006, 0.8339, 0.0525], ["Si", 0.5002, 0.3339, 0.0529], ["Si", 0.6665, 0.6665, 0.0526], ["Si", 0.8336, 0.9999, 0.0522], ["Si", 0.6664, 0.1663, 0.0526], ["Si", 0.8335, 0.4995, 0.0526], ["Si", 0.0004, 0.8339, 0.0524], ["Si", 0.9999, 0.3339, 0.0527], ["C", 0.1667, 0.5, 0.0657], ["C", 0.3333, 0.8333, 0.0657], ["C", 0.1667, 1.0, 0.0657], ["C", 0.3333, 0.3333, 0.0657], ["C", 0.5, 0.6667, 0.0657], ["C", 0.5, 0.1667, 0.0657], ["C", 0.6667, 0.5, 0.0657], ["C", 0.8333, 0.8333, 0.0657], ["C", 0.6667, 1.0, 0.0657], ["C", 0.8333, 0.3333, 0.0657], ["C", 0.0, 0.6667, 0.0657], ["C", 0.0, 0.1667, 0.0657], ["Si", 0.1667, 0.5, 0.1053], ["Si", 0.3333, 0.8333, 0.1053], ["Si", 0.1667, 1.0, 0.1053], ["Si", 0.3333, 0.3333, 0.1053], ["Si", 0.5, 0.6667, 0.1053], ["Si", 0.5, 0.1667, 0.1053], ["Si", 0.6667, 0.5, 0.1053], ["Si", 0.8333, 0.8333, 0.1053], ["Si", 0.6667, 1.0, 0.1053], ["Si", 0.8333, 0.3333, 0.1053], ["Si", 0.0, 0.6667, 0.1053], ["Si", 0.0, 0.1667, 0.1053], ["C", 0.1667, 0.6667, 0.1185], ["C", 0.3333, 0.0, 0.1185], ["C", 0.1667, 0.1667, 0.1185], ["C", 0.3333, 0.5, 0.1185], ["C", 0.5, 0.8333, 0.1185], ["C", 0.5, 0.3333, 0.1185], ["C", 0.6667, 0.6667, 0.1185], ["C", 0.8333, 0.0, 0.1185], ["C", 0.6667, 0.1667, 0.1185], ["C", 0.8333, 0.5, 0.1185], ["C", 0.0, 0.8333, 0.1185], ["C", 0.0, 0.3333, 0.1185], ["Si", 0.1667, 0.6667, 0.1579], ["Si", 0.3333, 0.0, 0.1579], ["Si", 0.1667, 0.1667, 0.1579], ["Si", 0.3333, 0.5, 0.1579], ["Si", 0.5, 0.8333, 0.1579], ["Si", 0.5, 0.3333, 0.1579], ["Si", 0.6667, 0.6667, 0.1579], ["Si", 0.8333, 0.0, 0.1579], ["Si", 0.6667, 0.1667, 0.1579], ["Si", 0.8333, 0.5, 0.1579], ["Si", 0.0, 0.8333, 0.1579], ["Si", 0.0, 0.3333, 0.1579], ["C", 1.0, 0.5, 0.171], ["C", 0.1667, 0.8333, 0.171], ["C", 0.0, 0.0, 0.171], ["C", 0.1667, 0.3333, 0.171], ["C", 0.3333, 0.6667, 0.171], ["C", 0.3333, 0.1667, 0.171], ["C", 0.5, 0.5, 0.171], ["C", 0.6667, 0.8333, 0.171], ["C", 0.5, 1.0, 0.171], ["C", 0.6667, 0.3333, 0.171], ["C", 0.8333, 0.6667, 0.171], ["C", 0.8333, 0.1667, 0.171], ["Si", 1.0, 0.5, 0.2106], ["Si", 0.1667, 0.8333, 0.2106], ["Si", 0.0, 0.0, 0.2106], ["Si", 0.1667, 0.3333, 0.2106], ["Si", 0.3333, 0.6667, 0.2106], ["Si", 0.3333, 0.1667, 0.2106], ["Si", 0.5, 0.5, 0.2106], ["Si", 0.6667, 0.8333, 0.2106], ["Si", 0.5, 1.0, 0.2106], ["Si", 0.6667, 0.3333, 0.2106], ["Si", 0.8333, 0.6667, 0.2106], ["Si", 0.8333, 0.1667, 0.2106], ["C", 0.1667, 0.6667, 0.2237], ["C", 0.3333, 0.0, 0.2237], ["C", 0.1667, 0.1667, 0.2237], ["C", 0.3333, 0.5, 0.2237], ["C", 0.5, 0.8333, 0.2237], ["C", 0.5, 0.3333, 0.2237], ["C", 0.6667, 0.6667, 0.2237], ["C", 0.8333, 0.0, 0.2237], ["C", 0.6667, 0.1667, 0.2237], ["C", 0.8333, 0.5, 0.2237], ["C", 0.0, 0.8333, 0.2237], ["C", 0.0, 0.3333, 0.2237], ["H", 0.1667, 0.6667, 0.2461], ["H", 0.3333, 0.0, 0.2461], ["H", 0.1667, 0.1667, 0.2461], ["H", 0.3333, 0.5, 0.2461], ["H", 0.5, 0.8333, 0.2461], ["H", 0.5, 0.3333, 0.2461], ["H", 0.6667, 0.6667, 0.2461], ["H", 0.8333, 0.0, 0.2461], ["H", 0.6667, 0.1667, 0.2461], ["H", 0.8333, 0.5, 0.2461], ["H", 0.0, 0.8333, 0.2461], ["H", 0.0, 0.3333, 0.2461], ["O", 0.5028, 0.9102, 0.6943], ["O", 0.9323, 0.6911, 0.8532], ["Nb", 0.3406, 0.8486, 0.9384], ["O", 0.94, 0.489, 0.7284], ["Hf", 0.2421, 0.5852, 0.8944], ["O", 0.941, 0.8027, 0.9166], ["O", 0.4575, 0.8727, 0.7576], ["O", 0.1429, 0.1705, 0.6506], ["O", 0.4808, 0.477, 0.6073], ["O", 0.6594, 0.3277, 0.9667], ["O", 0.9916, 0.4792, 0.8178], ["O", 0.756, 0.1887, 0.713], ["O", 0.2957, 0.753, 0.6528], ["O", 0.4487, 0.3718, 0.6651], ["O", 0.5165, 0.6087, 0.7052], ["Nb", 0.9647, 0.1167, 0.6355], ["Hf", 0.3333, 0.3074, 0.6308], ["O", 0.1635, 0.3321, 0.9664], ["O", 0.1975, 0.6706, 0.8602], ["Nb", 0.0232, 0.3296, 0.8045], ["O", 0.9888, 0.4845, 0.608], ["Nb", 0.4595, 0.4505, 0.883], ["Nb", 0.8094, 0.3233, 0.6402], ["O", 0.435, 0.7699, 0.9153], ["O", 0.4011, 0.0571, 0.6585], ["O", 0.1968, 0.8809, 0.748], ["O", 0.8547, 0.5268, 0.9105], ["O", 0.3053, 0.6507, 0.6062], ["O", 0.6958, 0.3419, 0.6678], ["Hf", 0.0896, 0.4985, 0.7004], ["O", 0.1704, 0.823, 0.965], ["O", 0.1872, 0.4083, 0.7856], ["Nb", 0.4739, 0.2725, 0.7464], ["Hf", 0.5382, 0.2013, 0.9359], ["Hf", 0.1961, 0.9897, 0.782], ["O", 0.3099, 0.2693, 0.8673], ["O", 0.3793, 0.0072, 0.9181], ["O", 0.1061, 0.1072, 0.7707], ["O", 0.9852, 0.4912, 0.9637], ["O", 0.4777, 0.3325, 0.9165], ["O", 0.3014, 0.2136, 0.7248], ["O", 0.843, 0.9364, 0.654], ["O", 0.6118, 0.408, 0.7171], ["O", 0.705, 0.2226, 0.9159], ["O", 0.355, 0.6884, 0.9653], ["Hf", 0.585, 0.1287, 0.685], ["O", 0.675, 0.3046, 0.7598], ["O", 0.004, 0.9987, 0.8782], ["O", 0.6326, 0.647, 0.9071], ["Nb", 0.0701, 0.668, 0.834], ["O", 0.1481, 0.8, 0.8065], ["Hf", 0.5277, 0.6745, 0.9392], ["Nb", 0.1284, 0.129, 0.8526], ["O", 0.338, 0.1593, 0.607], ["O", 0.2618, 0.6846, 0.7123], ["O", 0.8379, 0.1816, 0.9668], ["O", 0.6909, 0.326, 0.609], ["O", 0.395, 0.1321, 0.7771], ["O", 0.1736, 0.8469, 0.6076], ["O", 0.2475, 0.5048, 0.6713], ["O", 0.4899, 0.9821, 0.6066], ["O", 0.3784, 0.5527, 0.8678], ["Nb", 0.8277, 0.3059, 0.7432], ["O", 0.6729, 0.8312, 0.6056], ["O", 0.8405, 0.6631, 0.967], ["O", 0.1695, 0.704, 0.9188], ["O", 0.9899, 0.3015, 0.6484], ["O", 0.8153, 0.6803, 0.6086], ["O", 0.1616, 0.0371, 0.825], ["Nb", 0.3613, 0.8883, 0.7308], ["O", 0.0339, 0.2213, 0.8353], ["O", 0.0846, 0.3432, 0.7249], ["O", 0.9967, 0.0159, 0.6056], ["Hf", 0.2042, 0.2883, 0.7493], ["O", 0.4881, 0.0027, 0.9654], ["Nb", 0.3367, 0.9157, 0.6317], ["Hf", 0.8956, 0.2852, 0.9309], ["O", 0.3538, 0.1829, 0.9662], ["O", 0.6284, 0.4953, 0.8649], ["Hf", 0.1545, 0.5221, 0.6351], ["Hf", 0.309, 0.3179, 0.9431], ["O", 0.4855, 0.5013, 0.966], ["O", 0.1784, 0.3464, 0.6084], ["O", 0.4646, 0.0983, 0.721], ["Hf", 0.8044, 0.6425, 0.8874], ["O", 0.0657, 0.4107, 0.9053], ["O", 0.9973, 0.5138, 0.6636], ["O", 0.8499, 0.1663, 0.6065], ["O", 0.3501, 0.4896, 0.9183], ["Hf", 0.4261, 0.7033, 0.6825], ["Nb", 0.5946, 0.5078, 0.6873], ["Nb", 0.9915, 0.0059, 0.9231], ["O", 0.4175, 0.3931, 0.7629], ["Hf", 0.9789, 0.6556, 0.941], ["O", 0.9983, 0.9959, 0.9637], ["Nb", 0.7309, 0.7545, 0.6363], ["O", 0.8906, 0.2371, 0.7765], ["O", 0.5475, 0.6915, 0.6517], ["O", 0.1782, 0.1504, 0.9194], ["O", 0.7151, 0.13, 0.6529], ["O", 0.8871, 0.0964, 0.9183], ["O", 0.6627, 0.822, 0.9654], ["O", 0.7561, 0.6391, 0.6661]]}, "definitions": "The barrier for holes is the channel's valence edge less the insulator's, and that for electrons is the insulator's conduction edge less the channel's. By our own rule, the glass's valence edge passes over one filled level for every 20 anions, which in oxides usually puts it 0.2 to 0.7 eV under the highest, and with nitrogen can put it further. Its conduction edge passes over up to as many empty levels that are spread over fewer than ten atoms.", "run_times": ["r²SCAN and HSE06 on the channel's crystal (8 atoms): 8 s on 16 vCPUs (Intel Xeon).", "melt, quench and vibrations of the glass with PET-MAD, 6 runs (104 atoms): 812 to 905 s each on 4 vCPUs (Intel Xeon).", "r²SCAN relaxation of the glass in the DFT code, 6 runs (104 atoms): 256 to 833 s each on 16 vCPUs (AMD EPYC, Intel Xeon).", "levels of the glass in the DFT code, once with HSE06 and twice with dielectric-dependent PBE0, 6 runs (104 atoms): 394 to 778 s each on 16 vCPUs (AMD EPYC, Intel Xeon).", "melt and quench of the insulator on the channel with PET-MAD, 10 runs (271 atoms): 576 to 1,947 s each on 16 vCPUs (AMD EPYC, Intel Xeon).", "r²SCAN relaxation of the stack in the DFT code, 10 runs (367 atoms): 253 to 1,104 s each on 16 vCPUs (AMD EPYC, Intel Xeon)."]}